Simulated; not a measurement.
{"formula": "LaAu3Te3", "space_group": "R-3", "property": "electric field gradients and quadrupole couplings", "method": {"name": "r²SCAN+rVV10", "program": "dft", "known_error": "These runs use's own PAW data, which differ from the ground state's."}, "notes": ["The gradients are for atoms at rest. Vzz is the tensor's principal value of largest size. A coupling is the size of eQVzz/h, for the isotope's tabulated quadrupole moment Q (Stone, IAEA, INDC(NDS)-0833, 2021).", "Spin–orbit coupling is left out, which can move the gradients at and beside Au and Te. In our tests it moved some heavy elements' by next to nothing, and Bi's in Bi₂Se₃ by over half."], "caution": "Some of these results are doubtful; see the notes after them.", "structure": {"cell": {"a": 8.002, "c": 21.762}, "sites": [["La", "6c", 0, 0, 0.1666], ["Au", "18f", 0.0026, 0.3655, 0.6023], ["Te", "18f", 0.0011, 0.3103, 0.4163]], "relaxed_in": "r²SCAN+rVV10", "starting_structure": "a calculated one from the Alexandria database"}, "values": {"sites": {"La": {"Vzz_1e21_V_per_m2": 2.23, "asymmetry": 0.0, "isotope": "139La", "quadrupole_coupling_size_MHz": 11.1, "highest_NQR_line_MHz": 2.38}, "Au": {"Vzz_1e21_V_per_m2": 19.5, "asymmetry": 0.66, "Vzz_axis": "along c", "isotope": "197Au", "quadrupole_coupling_size_MHz": 259, "highest_NQR_line_MHz": 138}, "Te": {"Vzz_1e21_V_per_m2": -29.6, "asymmetry": 0.44}}}, "ground_state": {"method": "r²SCAN+rVV10", "program": "dft", "energy_above_hull_meV_per_atom": 146, "magnetic_order": "none"}, "notes_on_the_results": {"notes": ["By Löwdin's projections in the DFT code, Au's d orbitals hold 9.74 electrons, and dxy + dx²−y² − (dxz + dyz)/2 − dz² is −0.05, with z along the axis of Vzz. These counts move charge from anions to cations, so they compare only between sites with like neighbours, and to about 0.03 electron. A positive imbalance makes Vzz more positive, but uneven p orbitals, which aren't counted, often outweigh it.", "The gradient at Au is less sure than the known error says. Those of linear gold(I) were 11 to 38% too small, and those of square-planar gold(III) up to 1.9 mm/s off, most of all where the measured one is near zero.", "At La and Te, a coarser mesh of k-points may change the gradient by up to a quarter, or by 0.04 × 10²¹ V/m² where it is small."]}, "run_times": {"this_property": ["r²SCAN+rVV10 single point with electric field gradients (14 atoms, 448 k-points): 71 s on 4 vCPUs (Intel Xeon).", "r²SCAN+rVV10 single point with electric field gradients on a coarser k-mesh as a check (14 atoms, 6×6×6 k-mesh): 35 s on 4 vCPUs (Intel Xeon).", "r²SCAN+rVV10 single point (14 atoms, 6×6×6 k-mesh): 20 s on 16 vCPUs (AMD EPYC).", "Together these used 12 vCPU-minutes."]}}